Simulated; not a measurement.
{"formula": "CsFe2Cl8", "space_group": "C2/m", "property": "altermagnetism and spin splitting", "method": {"name": "r²SCAN+U+rVV10 (U = 2.5 eV on Fe)", "program": "dft", "known_error": "Its classing of a given order agreed with a second analysis for all 137 antiferromagnets in our tests, so it is as sure as the calculated order and structure."}, "notes": ["In the calculated order, spins are opposed in all of the Fe–Fe pairs at 4.85 Å and in none at 5.29 Å. The real crystal's pattern can be another.", "The remaining notes are on the crystal's structure and ground state.", "r²SCAN+U+rVV10 can choose the wrong magnetic order, or give one to a crystal that really has none."], "caution": "The crystal's structure or ground state is in some doubt; see the notes after the results.", "structure": {"cell": {"a": 13.049, "b": 6.305, "c": 8.78, "beta": 111.84}, "sites": [["Cs", "2a", 0, 0, 0], ["Fe", "4i", 0.2133, 0, 0.6834], ["Cl", "4i", 0.1659, 0, 0.4183], ["Cl", "4i", 0.3924, 0, 0.8136], ["Cl", "8j", 0.1392, 0.2644, 0.7703]], "relaxed_in": "r²SCAN+U+rVV10 (U = 2.5 eV on Fe)", "starting_structure": "a calculated one from the Alexandria database"}, "values": {"is_altermagnet": false, "largest_spin_moment_within_a_sphere_μB": 3.81}, "ground_state": {"method": "r²SCAN+U+rVV10", "program": "dft", "energy_above_hull_meV_per_atom": 104, "magnetic_order": "antiferromagnetic"}, "notes_on_the_results": {"notes": ["It isn't an altermagnet, since a translation takes one spin's atoms to the other's, which makes the two spins' bands the same at every k-point. None of the orders that were searched is one.", "The remaining notes are on the crystal's structure and ground state.", "The ground state's Fermi level lies about 0.5 eV below a gap of about 2.0 eV, with 2 holes between them for every 22 atoms.", "The crystal comes out as a metal with its U, which suits insulators: a U favours moments, and an order of charges or orbitals that would open a gap can be missed."]}}